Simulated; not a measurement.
{"formula": "C15H8BrCl2FO", "space_group": "Pc", "property": "relaxed structure and formation energy", "method": {"name": "r²SCAN+rVV10", "program": "dft", "known_error": "On molecular and organic crystals with hydrogen in our tests, none with a Hubbard U, it put 14 formation energies 0.1 eV per atom below their measured enthalpies, and made volumes 5% too small, on average. Its competing phases and elements may have used any of our builds. Put on one zero, their energies agreed within 0.13 meV per atom in nine of ten, but about one magnetic run in fifty ended in another state."}, "notes": ["The hull is built from a list of measured and predicted phases of these elements, in the same method. Most of those were relaxed by a learned potential and then loosely by DFT, which in a few left the potential's cell as it was.", "The formation energy leaves out zero-point energy, which matters with so much hydrogen.", "The cohesive energy is relative to free atoms, and not to free molecules.", "An organic compound can lie far above the hull and still keep, since its bonds change only over high barriers.", "The groups are judged by their atoms' distances, and leave out bonds to metals.", "A label such as C1 counts that element's sites, in the structure's order.", "Our list of phases has no other structure of this formula, so none was compared.", "In a crystal of molecules, the gap in r²SCAN+rVV10 was typically 35 to 45% narrower than by G₀W₀ in our tests."], "values": {"formation_energy_eV_per_atom": -0.103, "energy_above_hull_meV_per_atom": 278, "cohesive_energy_eV_per_atom": 5.18, "band_gap_eV": 2.57, "gap_is_direct": false, "least_direct_gap_eV": 2.6, "density_g_per_cm3": 1.8, "volume_Å3_per_atom": 12.34, "magnetic_order": "none", "covalent_groups_of_non_metals_per_formula_unit": {"C15H8BrCl2FO": 1}, "dimensions_of_bonding": 0, "is_polar": true, "nearest_neighbours_Å": {"C–H": 1.08, "C–O": 1.22, "C–F": 1.34, "C–C": 1.35, "C–Cl": 1.72, "C–Br": 1.89}, "neighbours": {"C1 and C5": "2 C at 1.39 to 1.40 Å (119 to 121° apart) and 1 Cl at 1.72 to 1.73 Å", "C2 and C9": "3 C at 1.39 to 1.50 Å", "C3": "1 O at 1.22 Å and 2 C at 1.47 and 1.50 Å", "C4, C7, C8, C10, C11, C12, C13 and C15": "1 H at 1.08 to 1.09 Å and 2 C at 1.35 to 1.45 Å (C–C–C 119 to 133°)", "C6": "2 C at 1.35 and 1.47 Å (121° apart) and 1 Br at 1.89 Å", "C14": "1 F at 1.34 Å and 2 C at 1.38 and 1.39 Å", "H1, H2, H3, H4, H5, H6, H7 and H8": "1 C at 1.08 to 1.09 Å", "O": "1 C at 1.22 Å", "Br": "1 C at 1.89 Å", "Cl1 and Cl2": "1 C at 1.72 to 1.73 Å", "F": "1 C at 1.34 Å"}, "lowest_mixture_of_other_formulas": [{"formula": "C", "share_of_atoms": 0.518}, {"formula": "(H3O)Br", "space_group": "R3m", "share_of_atoms": 0.179, "formation_energy_eV_per_atom": -0.827, "structure_is_from": "the Materials Project"}, {"formula": "HCl", "space_group": "Cmc2_1", "share_of_atoms": 0.143, "formation_energy_eV_per_atom": -0.632, "structure_is_from": "the Materials Project"}, {"formula": "CH4", "space_group": "I-43m", "share_of_atoms": 0.089, "formation_energy_eV_per_atom": -0.258, "structure_is_from": "the Materials Project"}, {"formula": "HF", "space_group": "Cmc2_1", "share_of_atoms": 0.071, "formation_energy_eV_per_atom": -1.678, "structure_is_from": "our own calculations"}], "energy_above_that_mixture_meV_per_atom": 278}, "structure": {"cell": {"a": 6.586, "b": 14.245, "c": 7.399, "beta": 95.31}, "sites": [["C", "2a", 0, 0.0061, 0], ["C", "2a", 0.0916, 0.1846, 0.5496], ["C", "2a", 0.1226, 0.2867, 0.5952], ["C", "2a", 0.1898, 0.0206, 0.5812], ["C", "2a", 0.234, 0.1153, 0.6049], ["C", "2a", 0.2907, 0.3367, 0.5201], ["C", "2a", 0.3766, 0.3035, 0.3742], ["C", "2a", 0.5465, 0.3051, 0.0959], ["C", "2a", 0.5412, 0.3374, 0.2752], ["C", "2a", 0.7037, 0.3304, 0.994], ["C", "2a", 0.7006, 0.3952, 0.3501], ["C", "2a", 0.8626, 0.3862, 0.071], ["C", "2a", 0.8601, 0.4183, 0.2485], ["C", "2a", 0.8586, 0.0629, 0.4427], ["C", "2a", 0.9022, 0.1569, 0.468], ["H", "2a", 0.3009, 0.0321, 0.1283], ["H", "2a", 0.3057, 0.2392, 0.319], ["H", "2a", 0.4241, 0.2604, 0.0373], ["H", "2a", 0.7059, 0.3065, 0.8554], ["H", "2a", 0.7032, 0.4195, 0.4886], ["H", "2a", 0.7875, 0.2088, 0.4254], ["H", "2a", 0.988, 0.4038, 0.9921], ["H", "2a", 0.9835, 0.462, 0.3076], ["O", "2a", 1.007, 0.3241, 0.6927], ["Br", "2a", 0.3564, 0.4527, 0.6342], ["Cl", "2a", 0.4659, 0.1445, 0.7207], ["Cl", "2a", 0.9386, 0.123, 0.9752], ["F", "2a", 0.6762, 0.0379, 0.363]], "relaxed_in": "r²SCAN+rVV10", "before_relaxation": {"source": "a measured one from the Crystallography Open Database", "space_group": "Pc", "cell": {"a": 6.542, "b": 14.332, "c": 7.804, "beta": 93.28}, "sites": [["C", "2a", 0, 0.0074, 0], ["C", "2a", 0.0849, 0.1807, 0.5432], ["C", "2a", 0.115, 0.2827, 0.5807], ["C", "2a", 0.1802, 0.0191, 0.5806], ["C", "2a", 0.2231, 0.1134, 0.6014], ["C", "2a", 0.2817, 0.3328, 0.4973], ["C", "2a", 0.3661, 0.2988, 0.36], ["C", "2a", 0.5305, 0.3054, 0.086], ["C", "2a", 0.5298, 0.3342, 0.2577], ["C", "2a", 0.6831, 0.3324, 0.9836], ["C", "2a", 0.6898, 0.3902, 0.3221], ["C", "2a", 0.8409, 0.3868, 0.049], ["C", "2a", 0.8431, 0.4164, 0.218], ["C", "2a", 0.8616, 0.059, 0.4401], ["C", "2a", 0.901, 0.1528, 0.461], ["H", "2a", 0.274, 0.0255, 0.1214], ["H", "2a", 0.3113, 0.2421, 0.3219], ["H", "2a", 0.4256, 0.2673, 0.0409], ["H", "2a", 0.6794, 0.3137, 0.8693], ["H", "2a", 0.6934, 0.41, 0.4357], ["H", "2a", 0.8057, 0.1969, 0.4206], ["H", "2a", 0.9462, 0.4038, 0.9802], ["H", "2a", 0.949, 0.4543, 0.2617], ["O", "2a", 0.9985, 0.3217, 0.6713], ["Br", "2a", 0.3425, 0.4496, 0.5961], ["Cl", "2a", 0.4466, 0.1453, 0.7144], ["Cl", "2a", 0.9385, 0.1241, 0.9765], ["F", "2a", 0.6837, 0.0336, 0.3592]]}}, "measured": ["Measured at an unlisted temperature: a = 6.542 Å, b = 14.332 Å, c = 7.804 Å and β = 93.28° (Acta Crystallographica E, 2007; COD 2213167). The relaxed volume is 5.4% smaller. In the measured cell, the relaxed fractional coordinates put every atom but H within 0.21 Å of its measured place, and every H within 0.34 Å. A measured place of H is often rough, above all where it was found with X-rays, which hardly see H and put it too near the atom that it is bonded to."], "notes_on_the_results": {"notes": ["DFT reaches this structure both by itself and after a learned potential has taken the relaxation's first steps. No distortion of lower symmetry was looked for, except any that an order of spins or orbitals brings, so the crystal may be unstable against one.", "Its volume ends 5% smaller than in the measured structure from which it began. The calculation leaves out thermal and zero-point expansion.", "The strongest bonds, judged by their lengths, form separate C₁₅H₈OBrCl₂F groups, and the shortest contact between those is H–H at 2.35 Å. Between atoms other than H it is Cl–F at 3.08 Å.", "The formation energy is relative to graphite, H₂ molecules, O₂ molecules, solid Br₂, Cl₂ molecules and F₂ molecules.", "No moments survive from a start with parallel spins.", "The band gap is indirect, from the zone-boundary point k = (0, 0.5, 0) to a point near k = (0.36, 0.02, 0.39). The least direct gap lies at a point near k = (0.12, 0, 0.19). Here k is in the reciprocal axes of the conventional cell."]}, "run_times": {"relaxation_and_ground_state": ["The learned potential PET-MAD, first guess at the structure, which DFT may not use (56 atoms): 43 s on 4 vCPUs (AMD EPYC).", "r²SCAN+rVV10 single point, 2 runs (56 atoms, 18 k-points, spin-polarised): 21 to 47 s each on 16 vCPUs (Intel Xeon).", "r²SCAN+rVV10 relaxation, 5 runs (56 atoms): from 20 s (12 k-points, 3 steps) to 50 s (8 k-points, 12 steps) on 16 vCPUs, summing to 3.1 min.", "r²SCAN+rVV10 single point with band energies, 3 runs (56 atoms, 18 k-points): from 19 s (bands at 25 k-points) to 41 s (bands at 47 k-points) on 16 vCPUs (Intel Xeon), summing to 98 s.", "Together these used 96 vCPU-minutes."]}}